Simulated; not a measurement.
{"property": "adsorption energy", "adsorbate": "BuSH", "adsorbate_name": "butanethiol", "adsorbate_formula": "C4H10S", "surface": "bare Ir(111)", "series": ["Adsorption of H2S and the thiols, RSH, on bare Ir(111), changing the group R", "Adsorption of BuSH on the close-packed faces of bare metals, changing the metal"], "definition": "The energy of the slab with one adsorbate, less those of the relaxed clean slab and the free adsorbate, so that a negative one means binding. It has no zero-point, thermal or spin–orbit term.", "method": "Plane-wave PAW DFT, with a dipole correction and Gaussian smearing of 0.2 eV, extrapolated to none. r²SCAN+rVV10 relaxed the slabs at a cutoff of 570 eV with a shifted 2×2 mesh, and their energies are single points with a shifted 3×3 mesh. rev-vdW-DF2 and vdW-DF2 each relaxed the lowest structure and its references again, with no search of its own (so a looser form may be lower in it) and with the slab scaled to its own lattice, at 510 eV (570 for vdW-DF2). The free adsorbate is in a box, at Γ with 0.01 eV of smearing, relaxed from a conformer that the learned potential OrbMol chose. The DFT code's cutoffs are the middle of a smooth edge, and its single points have its search for lower electronic states. The slab's runs have no spin.", "slab": "The slab was cut from the bulk crystal, with 4 atomic layers. The lowest 2 are held at the bulk's places. Its cell has 64 Ir, and one adsorbate on one side, which is 0.98 per nm².", "search": "The learned potential PET-MAD with D3 and another learned potential proposed poses from 240 starts and 48 further moves. DFT took a few steps in 10 trials, and went on to relax 4. The search was for the whole molecule, and didn't look for its reactions, whose products may lie much lower. Starts were put in contact, so a barrier may lie between the gas and a structure here.", "known_errors": "Against 16 measured energies of NH₃ and small organic molecules on Cu, Ag, Au and Pt, r²SCAN+rVV10 failed our check. It missed them by 0.22 eV on average (31% of their mean), always binding too strongly, and changes between like cases by 0.22 eV (42%). The other methods' errors in the energies were 11% in rev-vdW-DF2, 34% in vdW-DF2 and 55% in RPBE (4 cases). Against the RPA on its own structures, on Cu, Ru, Mo and TiN, r²SCAN+rVV10 bound molecules more strongly by 0.42 eV on average (44%, in 38 cases), and atoms and radicals by 0.45 eV (12%, in 17). rev-vdW-DF2 did so by 21% and 13%. In 70 random cases, two searches that were at least as thorough as this one differed by over 0.05 eV in five (by up to 1.2 eV, or about 50%), and in a sixth only one of them found a minimum with the molecule whole. So a lower structure is missed in a few per cent or more. In 25 cases, 1.3 to 2 times the area moved the energy by 0.02 eV on average (1%), and 0.19 at most. On ten metallic faces two more held layers moved CO's and O's energies by 0.06 eV on average (2%), and by 0.13 at most. ", "adsorption_energy_eV": {"r²SCAN+rVV10": -1.95, "rev-vdW-DF2": -1.69, "vdW-DF2": -1.17}, "agreement": "The 3 functionals agree on the sign. They span 0.78 eV, or 40% of r²SCAN+rVV10's value.", "log10_of_the_desorption_rate_per_s": {"about": "Only an estimate, which takes the binding energy for the barrier. Its prefactor of 1e16 per second is assumed, and could be off by two or three powers of ten. Each 0.1 eV of error in the energy is about another, and r²SCAN+rVV10 mostly binds too strongly, so the true rate is probably higher, and may lie outside the range. A reaction may come first.", "150 °C": {"r²SCAN+rVV10": -7, "range_over_the_functionals": [-7, 2]}, "300 °C": {"r²SCAN+rVV10": -1, "range_over_the_functionals": [-1, 6]}}, "in_r²SCAN+rVV10": {"geometry": {"about": "A bond here is a distance within 0.4 Å of the sum of two covalent radii, or 0.3 Å with H.", "binding": "Its S is bonded to 1 Ir of the surface.", "bonds_to_the_surface": {"adsorbate S (which had bonds to 1 C and 1 H) to surface Ir": {"ang": [2.31], "bond_index_ICOBI": [0.51]}}, "height_of_its_lowest_S_over_the_outermost_Ir_ang": 2.44, "its_most_changed_bonds_free_and_adsorbed_ang": {"C–H": [[1.094, 1.112], [1.095, 1.1], [1.093, 1.098], [1.092, 1.097]], "S–C": [[1.82, 1.838]], "S–H": [[1.343, 1.354]]}, "angles_free_and_adsorbed_deg": {"at its bonded S": [[96.6], [95.4]]}, "largest_move_in_the_slab_but_for_H_ang": {"Ir": 0.13}, "shortest_distance_to_its_periodic_images_ang": 4.13}, "parts_of_the_energy_eV": {"straining_the_slab": 0.12, "straining_the_adsorbate": 0.07, "between_its_periodic_images_without_the_slab": -0.01, "joining_the_two_in_those_shapes": -2.13}, "rVV10's_term_within_the_whole_eV": -0.62, "bader_charges_e": {"net_on_the_adsorbate's_atoms": 0.22, "at_its_closest_bonds_before_and_after": {"adsorbate S (which had bonds to 1 C and 1 H)": [0.0, 0.12], "surface Ir": [-0.07, 0.01]}}, "dipole_of_the_free_adsorbate_debye": 1.87, "work_function_clean_and_covered_eV": [5.63, 4.39], "d_band_centre_of_the_clean_site_from_the_fermi_level_eV": {"Ir": -2.32}, "structure": {"about": "In Å, from the slab's nearest atom, with z along the outward normal.", "cell_ang": [[10.844, 0.0, 0.0], [-5.422, 9.391, 0.0], [0.0, 0.0, 28.0]], "adsorbate": ["C 2.24 0.65 3.72", "C 0.89 1.36 3.61", "C -0.23 0.39 3.27", "C -1.58 1.08 3.19", "S -2.84 -0.03 2.44", "H 2.23 -0.08 4.53", "H 2.47 0.12 2.79", "H 3.04 1.37 3.90", "H 0.94 2.12 2.82", "H 0.66 1.89 4.54", "H 0.00 -0.08 2.29", "H -0.27 -0.44 3.99", "H -1.53 1.99 2.58", "H -1.96 1.33 4.18", "H -3.89 0.79 2.69"], "nearest_atoms_of_the_slab": ["Ir 0.00 0.00 0.00", "Ir -2.73 0.00 0.13", "Ir -1.37 2.38 -0.01", "Ir 2.69 0.01 0.00", "Ir 1.33 2.36 0.00", "Ir -4.10 2.38 0.00", "Ir -5.47 0.00 0.00", "Ir 1.34 -2.35 0.00", "Ir -1.36 -2.37 0.00", "Ir -4.10 -2.36 0.00", "Ir 4.04 2.36 0.00"]}}, "as_the_other_functionals_relaxed_it": {"rev-vdW-DF2": {"lattice_longer_by_percent": 0.6, "bond_from_its_S_to_Ir_ang": 2.34}, "vdW-DF2": {"lattice_longer_by_percent": 4.0, "bond_from_its_S_to_Ir_ang": 2.43}}, "orbital_levels_from_the_vacuum_eV": {"about": "An empty level within 1.2 eV of the vacuum is left out.", "r²SCAN+rVV10": {"free_adsorbate": {"highest_filled": -5.72}}}, "runs_below": "They are those on the slab with its adsorbate, and any that ran out of memory. The references' had like inputs, and are left out with their warnings. The first steps were stopped after six on purpose, which the DFT code can call a failure.", "run_times": ["relaxations with a learned potential, and not DFT (79 atoms): 22 s on one shared H100.", "search for poses with the learned potential PET-MAD-S 1.6.0 and D3 (79 atoms): 877 s on 16 vCPUs (AMD EPYC).", "r²SCAN+rVV10 first steps from several poses in the DFT code, 3 runs (79 atoms): 552 to 1,427 s each on 8 vCPUs (AMD EPYC, Intel Xeon).", "r²SCAN+rVV10 relaxation, 2 runs (79 atoms): 220 to 1,300 s each on 8 vCPUs (AMD EPYC, Intel Xeon).", "r²SCAN+rVV10 single point, 3 runs (79 atoms): 506 to 1,162 s each on 8 vCPUs (AMD EPYC, Intel Xeon).", "rev-vdW-DF2 relaxation (79 atoms): 577 s on 8 vCPUs (Intel Xeon).", "rev-vdW-DF2 single point (79 atoms): 444 s on 8 vCPUs (Intel Xeon).", "vdW-DF2 relaxation (79 atoms): 862 s on 8 vCPUs (AMD EPYC).", "vdW-DF2 single point (79 atoms): 137 s on 8 vCPUs (AMD EPYC)."]}